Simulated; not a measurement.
{"formula": "ReB2", "space_group": "P6_3/mmc", "property": "sound speeds, the Debye temperature, and rough estimates of the thermal conductivity", "method": {"name": "Christoffel's equation for sound, starting from the crystal as relaxed in r²SCAN", "program": "VASP 6.6.1", "run_in": "r²SCAN", "by_quantity": ["Debye temperature, longitudinal speed of sound, transverse speed of sound: r²SCAN, from the elastic constants"], "in_general": "The elastic constants, from strained cells in the ground state's own method, give the speeds and the Debye temperature. Cahill's model gives the conductivity of a glass, and Slack's formula a rough one for the crystal, with no scattering calculated and the anharmonicity guessed from Poisson's ratio. In our test on 51 measured crystals, with r²SCAN's elastic constants, Slack's was typically off by a factor of 2.6, either way. The ground state's own program gives the stresses. Our own scripts fit the elastic constants to them, and apply the published formulas."}, "structure": {"cell": {"a": 2.902, "c": 7.461}, "sites": [["Re", "2c", "1/3", "2/3", 0.25], ["B", "4f", "1/3", "2/3", 0.5482]], "relaxed_in": "r²SCAN", "starting_structure": "a measured one from the Crystallography Open Database"}, "values": {"longitudinal_sound_speed_of_a_polycrystal_in_km/s": 7.66, "shear_sound_speed_of_a_polycrystal_in_km/s": 4.8, "Debye_mean_of_the_sound_speeds_in_km/s": 5.25, "highest_sound_speed_in_any_direction_in_km/s": 9.22, "lowest_sound_speed_in_any_direction_in_km/s": 4.51, "acoustic_impedance_of_a_polycrystal_in_MRayl": 97.2, "Debye_temperature_from_the_elastic_constants_in_K": 750, "least_lattice_thermal_conductivity_at_300_K_by_Cahill's_model_in_W/(m_K)": 1.61, "lattice_thermal_conductivity_at_300_K_by_Slack's_formula_in_W/(m_K)": null}, "notes_on_the_results": {"notes": ["Sound, from the elastic constants by VASP's r²SCAN: in a polycrystal 7.66 km/s lengthwise and 4.80 in shear, from a bulk modulus of 355 GPa, a shear modulus of 292 GPa and a density of 12.68 g/cm³. Its acoustic impedance is 97.2 MRayl.", "The three waves' speeds in km/s are 7.30, 4.68 and 4.51 along a; 9.22, 4.68 and 4.68 along c. Over all directions they range from 4.51 to 9.22.", "Debye temperature: 750 K, from a mean speed of 5.25 km/s, which is over the single crystal's directions and weights the slowest waves most.", "Cahill's model gives 1.61 W/(m K) at 300 K for the conductivity that its lattice would have as a glass, which is roughly the least that it could have.", "In r²SCAN it is a metal, whose electrons carry and scatter heat, so Slack's estimate is left out."]}, "run_times": {"this_calculation": ["The learned potential PET-OMat, finite-difference Hessian to precondition DFT's relaxation, 4 runs (6 atoms): 9 to 10 s each on 4 vCPUs (AMD EPYC), summing to 38 s.", "VASP, r²SCAN relaxation in a fixed cell for the elastic constants, 2 runs (6 atoms, 4,761 k-points): 1.7 min (2 steps) and 2.8 min (3 steps) on 16 vCPUs (AMD EPYC).", "VASP, r²SCAN relaxation in a fixed cell for the elastic constants, 2 runs (6 atoms, 4,761 k-points, 3 steps): 9.1 to 9.3 min each on 32 vCPUs (AMD EPYC).", "Together these used 11 vCPU-hours."]}}